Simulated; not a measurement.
{"formula": "Nb4NiAs", "space_group": "P4/mcc", "property": "relaxed structure and formation energy", "method": {"name": "r²SCAN", "program": "dft", "known_error": "On alloys and other crystals with few anions or none in our tests, it missed measured formation enthalpies by 0.05 eV per atom and volumes by 1.5% on average. Its competing phases and elements may have used any of our builds. Put on one zero, their energies agreed within 0.13 meV per atom in nine of ten, but about one magnetic run in fifty ended in another state."}, "notes": ["A learned potential took the relaxation's first steps, and DFT finished it. No distortion of lower symmetry was looked for, except any that an order of spins or orbitals brings, so the crystal may be unstable against one.", "The hull is built from a list of measured and predicted phases of these elements, in the same method. Most of those were relaxed by a learned potential and then loosely by DFT, which in a few left the potential's cell as it was.", "In our tests the cohesive energies of 22 transition metals missed by 0.4 eV per atom on average, and a compound carries its elements' errors in proportion.", "The states at the Fermi level are averaged over about 0.1 eV.", "The formation energy is relative to bcc Nb, ferromagnetic fcc Ni and black As (not its usual form).", "Our list of phases has no other structure of this formula, so none was compared."], "values": {"formation_energy_eV_per_atom": -0.33, "energy_above_hull_meV_per_atom": 82, "cohesive_energy_eV_per_atom": 5.87, "band_gap_eV": 0.0, "states_at_fermi_level_per_eV_per_atom": 0.75, "unenhanced_sommerfeld_coefficient_mJ_per_K2_per_mol_of_atoms": 1.77, "density_g_per_cm3": 8.57, "volume_Å3_per_atom": 16.31, "magnetic_order": "none", "dimensions_of_bonding": 3, "is_polar": false, "nearest_neighbours_Å": {"As–As": 2.53, "Ni–Ni": 2.53, "Nb–Ni": 2.6}, "neighbours": {"Nb": "2 Ni at 2.60 Å, 2 As at 2.72 Å and 11 Nb at 2.81 to 3.41 Å", "Ni": "2 Ni at 2.53 Å and 8 Nb at 2.60 Å", "As": "2 As at 2.53 Å and 8 Nb at 2.72 Å"}, "lowest_mixture_of_other_formulas": [{"formula": "Nb3As", "space_group": "P4_2/n", "share_of_atoms": 0.667, "formation_energy_eV_per_atom": -0.508, "structure_is_from": "the Materials Project"}, {"formula": "Nb7Ni6", "space_group": "R-3m", "share_of_atoms": 0.289, "formation_energy_eV_per_atom": -0.21, "structure_is_from": "the Materials Project"}, {"formula": "NbNi3", "space_group": "Pmmn", "share_of_atoms": 0.044, "formation_energy_eV_per_atom": -0.281, "structure_is_from": "the Materials Project"}], "energy_above_that_mixture_meV_per_atom": 82}, "structure": {"cell": {"a": 6.224, "c": 5.052}, "sites": [["Nb", "8m", 0.1513, 0.3325, 0], ["Ni", "2a", 0, 0, 0.25], ["As", "2c", 0.5, 0.5, 0.25]], "relaxed_in": "r²SCAN", "before_relaxation": {"source": "a calculated one from the Alexandria database", "space_group": "P4/mcc", "cell": {"a": 6.26, "c": 5.092}, "sites": [["Nb", "8m", 0.1506, 0.3332, 0], ["Ni", "2a", 0, 0, 0.25], ["As", "2c", 0.5, 0.5, 0.25]]}}, "notes_on_the_results": {"notes": ["No lower state came from starting with parallel or opposed spins. The first, coarse run had moments, which died in the relaxation."]}, "run_times": {"relaxation_and_ground_state": ["The learned potential PET-OMat, first guess at the structure, which DFT may not use (12 atoms): 7 s on 4 vCPUs (AMD EPYC).", "r²SCAN single point, 9 runs (12 atoms): from 9 s (48 k-points, spin-polarised) to 43 s (160 k-points, spin-polarised, light settings) on 4 vCPUs, summing to 3.9 min.", "r²SCAN single point, 4 runs (24 atoms, spin-polarised, light settings): from 14 s to 23 s (both of those: 80 k-points) on 16 vCPUs (Intel Xeon), summing to 77 s.", "r²SCAN relaxation, 3 runs (12 atoms): from 11 s (432 k-points, 3 steps) to 32 s (180 k-points, spin-polarised, 9 steps) on 16 vCPUs, summing to 74 s.", "r²SCAN single point with band energies (12 atoms, 250 k-points, bands at 115 k-points): 11 s on 16 vCPUs (Intel Xeon).", "Together these used 59 vCPU-minutes."]}}